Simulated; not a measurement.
{"formula": "CdAs2O6", "space_group": "P-31m", "property": "effective masses", "method": {"name": "r²SCAN without spin–orbit coupling or phonons, as the bare bands' conductivity masses, averaged over each edge's carriers at 300 K", "program": "The DFT code and BoltzTraP2 26.3.1", "known_error": "In our tests against HSE06 with spin–orbit coupling, r²SCAN's mean masses were 8% off for the electrons of 12 semiconductors and 13% off for the holes of nine, which were mostly too light."}, "notes": ["A carrier's mass is the harmonic mean over directions.", "The distance to the next band is the least at one k-point, among the states within 0.1 eV of the edge.", "Coordinates of k are in the reciprocal axes of the conventional cell.", "The remaining notes are on the crystal's structure and ground state.", "The gap in r²SCAN is typically 20 to 30% too narrow, by our tests."], "caution": "Some of these results are doubtful; see the notes after them.", "values": {"electron_mass_mₑ": 0.29, "electron_masses_by_direction_mₑ": {"in the ab plane": 0.28, "along c": 0.33}, "electron_density_of_states_mass_mₑ": 0.29, "effective_density_of_conduction_states_at_300_K_per_cm3": 3.9e+18, "conduction_bottom_at": "Γ", "distance_to_the_next_conduction_band_eV": 2.92, "hole_mass_mₑ": 2.1, "hole_masses_by_direction_mₑ": {"in the ab plane": 2.1, "along c": 2.0}, "hole_density_of_states_mass_mₑ": 8.5, "effective_density_of_valence_states_at_300_K_per_cm3": 6.3e+20, "valence_top_at": "near k = (0.44, 0.11, 0.02)", "distance_to_the_next_valence_band_eV": 0.0}, "structure": {"cell": {"a": 4.845, "c": 4.903}, "sites": [["Cd", "1a", 0, 0, 0], ["As", "2d", "1/3", "2/3", 0.5], ["O", "6k", 0.3757, 0, 0.2915]], "relaxed_in": "r²SCAN", "starting_structure": "a measured one from the Crystallography Open Database"}, "ground_state": {"method": "r²SCAN", "program": "dft", "energy_above_hull_meV_per_atom": 0, "magnetic_order": "none"}, "notes_on_the_results": {"notes": ["HSE06 puts the valence top near k = (0.33, 0.33, 0.11), so the holes' masses may differ from these."]}, "run_times": {"this_property": ["r²SCAN single point with band energies, 3 runs (9 atoms, 5×5×5 k-mesh): from 4 s (bands at 1 k-point) to 8 s (bands at 251 k-points) on 4 vCPUs (AMD EPYC), summing to 19 s.", "r²SCAN single point with band energies, 3 runs (9 atoms, 5×5×5 k-mesh): from 6 s (bands at 320 k-points) to 8 s (bands at 293 k-points) on 16 vCPUs (AMD EPYC), summing to 21 s.", "BoltzTraP2, band interpolation and Boltzmann transport (9 atoms, 6 bands, 592 irreducible k-points): 11 s on 4 vCPUs (AMD EPYC).", "Together these used 7.6 vCPU-minutes."]}}